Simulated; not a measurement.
{"formula": "Sr4Au3Ge", "space_group": "Pmm2", "property": "Bader charges", "method": {"name": "r²SCAN, with Bader's analysis of the density", "program": "our DFT code", "known_error": "In our tests on over 100 crystals, our DFT code's and VASP's mean charges of an element differed by 0.01 e in the median, and by about 0.3 e at most, in perchlorates, where our DFT code's match a calculation with all the electrons."}, "notes": ["Sites are numbered by element in the order of the structure's list, and are given only where an element's atoms differ by 0.05 e or more.", "A Bader charge is not an oxidation state: in a salt it's usually smaller, and in an alloy it also counts how the atoms share the space.", "Our own script averages the atoms' charges, and gives any maximum of the density on a bond between two like atoms of a non-metal or metalloid to those atoms.", "Electrons between the atoms, as in an electride, count as an atom's unless the density has a maximum there.", "The values leave out spin–orbit coupling."], "values": {"mean_charges_e": {"Sr": 1.35, "Au": -1.34, "Ge": -1.38}, "charges_of_unlike_sites_e": {"Au1": -1.28, "Au2": -1.28, "Au3": -1.45}, "mean_basin_volumes_Å3": {"Sr": 21.2, "Au": 37.9, "Ge": 37.3}}, "structure": {"cell": {"a": 4.349, "b": 4.655, "c": 11.648}, "sites": [["Sr", "1a", 0, 0, 0], ["Sr", "1b", 0, 0.5, 0.2707], ["Sr", "1c", 0.5, 0, 0.4926], ["Sr", "1d", 0.5, 0.5, 0.7779], ["Au", "1a", 0, 0, 0.7104], ["Au", "1b", 0, 0.5, 0.56], ["Au", "1c", 0.5, 0, 0.2087], ["Ge", "1d", 0.5, 0.5, 0.0603]], "relaxed_in": "r²SCAN", "starting_structure": "a calculated one from the Alexandria database"}, "ground_state": {"method": "r²SCAN", "program": "our DFT code", "energy_above_hull_meV_per_atom": 52, "magnetic_order": "none"}, "run_times": {"this_property": ["Our DFT code, r²SCAN single point with Bader charges (8 atoms, 384 k-points): 41 s on 4 vCPUs (AMD EPYC)."]}}